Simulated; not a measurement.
{"formula": "NaMnGe2O6", "space_group": "C2/c", "property": "relaxed structure and formation energy", "method": {"name": "r²SCAN+U (U = 1.7 eV on Mn)", "program": "dft", "known_error": "On oxides and halides with a U in our tests, it missed measured formation enthalpies by 0.03 eV per atom and volumes by 1% on average. Its competing phases and elements may have used any of our builds. Put on one zero, their energies agreed within 0.13 meV per atom in nine of ten, but about one magnetic run in fifty ended in another state."}, "notes": ["A learned potential took the relaxation's first steps, and DFT finished it. No distortion of lower symmetry was looked for, except any that an order of spins or orbitals brings, so the crystal may be unstable against one.", "The hull is built from a list of measured and predicted phases of these elements, in the same method. Most of those were relaxed by a learned potential and then loosely by DFT, which in a few left the potential's cell as it was.", "The energies of the metals with a U, and of O₂, F₂ and Cl₂, each have a shift that is fitted to measured formation enthalpies.", "A label such as O1 counts that element's sites, in the structure's order.", "The formation energy is relative to bcc Na, Mn's fitted energy, diamond Ge and O₂'s fitted energy.", "Our list of phases has no other structure of this formula, so none was compared.", "In our tests on oxides, the gap in r²SCAN with a U missed measured ones by 0.5 eV on average, and was about as often too wide as too narrow.", "r²SCAN+U can choose the wrong magnetic order, or give one to a crystal that really has none."], "caution": "Some of these results are doubtful; see the notes after them.", "structure": {"cell": {"a": 9.854, "b": 8.716, "c": 5.597, "beta": 104.77}, "sites": [["Na", "4e", 0, 0.1967, 0.25], ["Mn", "4e", 0, 0.588, 0.25], ["Ge", "8f", 0.2083, 0.0932, 0.7564], ["O", "8f", 0.1092, 0.419, 0.1535], ["O", "8f", 0.1353, 0.0148, 0.9856], ["O", "8f", 0.1379, 0.2743, 0.6847]], "relaxed_in": "r²SCAN+U (U = 1.7 eV on Mn)", "before_relaxation": {"source": "a calculated one from the Materials Project", "space_group": "C2/c", "cell": {"a": 10.021, "b": 8.867, "c": 5.688, "beta": 105.31}, "sites": [["Na", "4e", 0, 0.1993, 0.25], ["Mn", "4e", 0, 0.5905, 0.25], ["Ge", "8f", 0.2093, 0.092, 0.7593], ["O", "8f", 0.1084, 0.4204, 0.1514], ["O", "8f", 0.1356, 0.0103, 0.9827], ["O", "8f", 0.1389, 0.2723, 0.6899]]}}, "values": {"formation_energy_eV_per_atom": -1.993, "energy_above_hull_meV_per_atom": 3, "band_gap_eV": 1.18, "gap_is_direct": true, "least_direct_gap_eV": 1.18, "density_g_per_cm3": 4.56, "volume_Å3_per_atom": 11.62, "magnetic_order": "ferromagnetic", "kind_of_order_is_decided_in_this_method": true, "net_moment_μB_per_formula_unit": 4.0, "dimensions_of_bonding": 3, "is_polar": false, "nearest_neighbours_Å": {"Ge–O": 1.73, "Mn–O": 1.92, "Na–O": 2.34}, "neighbours": {"Na": "8 O at 2.34 to 2.74 Å", "Mn": "6 O (2 at 1.92, 2 at 1.98 and 2 at 2.24 Å) [MnO₆ octahedron, uneven bonds, angles 82 to 102°]", "Ge": "4 O at 1.73 to 1.77 Å [GeO₄ tetrahedron, angles 104 to 116°]", "O1": "1 Ge at 1.74 Å, 2 Mn at 1.98 and 2.24 Å and 1 Na at 2.34 Å", "O2": "2 Ge at 1.76 and 1.77 Å (133° apart) and 2 Na at 2.45 and 2.74 Å", "O3": "1 Ge at 1.73 Å, 1 Mn at 1.92 Å (Ge–O–Mn 142°) and 1 Na at 2.56 Å"}, "shortest_distances_of_other_pairs_Å": {"Na–Ge": 3.18, "Mn–Mn": 3.19, "Ge–Ge": 3.24, "Mn–Ge": 3.29, "Na–Mn": 3.37}, "lowest_mixture_of_other_formulas": [{"formula": "Na4Ge9O20", "space_group": "I4_1/a", "share_of_atoms": 0.642, "formation_energy_eV_per_atom": -1.984, "structure_is_from": "the Materials Project"}, {"formula": "Mn7GeO12", "space_group": "I4_1/acd", "share_of_atoms": 0.167, "formation_energy_eV_per_atom": -2.026, "structure_is_from": "the Materials Project"}, {"formula": "NaMn2O4", "space_group": "Pnma", "share_of_atoms": 0.097, "formation_energy_eV_per_atom": -2.006, "structure_is_from": "the Materials Project"}, {"formula": "Na3Mn5Ge6O20", "space_group": "P-1", "share_of_atoms": 0.094, "formation_energy_eV_per_atom": -2.022, "structure_is_from": "the Materials Project"}], "energy_above_that_mixture_meV_per_atom": 3}, "measured": ["The measured magnetic order is antiferromagnetic, by neutron diffraction, on a powder, at low temperature (Cheng et al., Journal of the American Chemical Society, 2013).", "The measured Néel temperature is 7 K, from magnetisation and specific heat (Cheng et al., Journal of the American Chemical Society, 2013).", "A real order can be non-collinear, or repeat over a longer distance than any of the few arrangements that are calculated."], "notes_on_the_results": {"notes": ["Through its 8 O, Na shares edges with 2 Na, 3 Mn and 4 Ge, and corners with 4 Ge. Through its 6 O, Mn shares edges with 3 Na and 2 Mn, and corners with 6 Ge. Through its 4 O, Ge shares edges with 2 Na, and corners with 2 Na, 3 Mn and 2 Ge (Ge–O–Ge 133°).", "The relaxed crystal is itself among the listed phases, one from the Materials Project, and the Materials Project or the COD lists a sample in its space group.", "Occupations of the d shells' natural orbitals, out of 1 for each spin, with U = 1.7 eV on Mn: Mn, majority 1.00 × 2, 0.99, 0.98, 0.44 and minority 0.23, 0.13, 0.08, 0.06 × 2.", "The electrons with a U may settle in several states, and this is the lowest that a search found in this cell.", "The band gap is direct, at Γ. Both edges of the gap belong to the majority spin."]}, "run_times": {"relaxation_and_ground_state": ["r²SCAN+U single point, 10 runs (20 atoms, spin-polarised): from 12 s (48 k-points) to 1.7 min (180 k-points) on 4 vCPUs, summing to 6.1 min.", "r²SCAN+U single point, 9 runs (spin-polarised, light settings): from 9 s (40 atoms, 24 k-points) to 19 s (40 atoms, 32 k-points) on 16 vCPUs (AMD EPYC), summing to 2.0 min.", "r²SCAN+U single point (40 atoms, 112 k-points, spin-polarised): 5 s on one H100 GPU.", "r²SCAN+U search for the lowest filling of the orbitals, 2 runs (20 atoms, 12 k-points, spin-polarised, light settings): 14 s each on 4 vCPUs (Intel Xeon 6975P-C).", "r²SCAN+U relaxation (20 atoms, 48 k-points, spin-polarised, 8 steps): 50 s on 16 vCPUs (AMD EPYC).", "r²SCAN+U single point with band energies, 2 runs (20 atoms, 224 k-points, spin-polarised): 34 s (bands at 5 k-points) and 2.2 min (bands at 78 k-points) on 4 vCPUs.", "Together these used 83 vCPU-minutes and 5 s of an H100."]}}